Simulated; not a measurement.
{"material": "amorphous HfSiO₄", "defect": "Sb in place of Si", "method": "These results are calculated by density functional theory, in the hybrid HSE06 unless a key names another functional. The film is modelled by 6 periodic cells, with no surface, which were chosen from 8 for a low energy, a wide gap and few dangling bonds. First the learned potential PET-MAD-S 1.6 quenched them from the melt at about 70 K/ps, with springs to keep hot anions from pairing. r²SCAN then aged each by keeping whichever of over 100 local disturbances lowered it, and r²SCAN+rVV10 relaxed it to zero stress. Plain r²SCAN then relaxed its atoms once more. Each site is a random Si atom of a cell. The film only relaxes about the defect, and isn't melted or annealed with it, so an impurity that was there during growth may be bonded otherwise. Our plane-wave PAW DFT code relaxed each charge at fixed volume and spin, first in r²SCAN (500 eV) from distorted starts and from the neighbouring charges' structures, and then in HSE06 (450 eV) from the best of those, at Γ. Spin–orbit coupling and zero-point motion are left out. Charged cells have Kumagai and Oba's correction, and vertical levels that of Gake et al., both in our own code, with the film's dielectric constants from perturbation theory in r²SCAN, at Γ in one to three of its cells.", "known_error": "In our tests, mostly on vacancies, H and main-group guests in oxides and nitrides, a site's thermodynamic level in HSE06 moved by 0.05 eV in VASP at the same structures (root mean square), by 0.2 in a cell four times as large, and by 0.2 with 60% more starts, which moved a mean of six sites by 0.1. Most hardly moved, and a few by 1 eV or more. Those starts moved HSE06's vertical levels by 0.4 eV, and formation energies in both HSE06 and r²SCAN by 0.2, apart from two sites in Si₃N₄. Where we compared them, HSE06's gaps of such cells lay from about 1.5 eV under measured ones (SiO₂ and AlN) to about 1 over (Nb₂O₅), so whether a level near an edge is in a real film's gap isn't settled.", "check_against_measurements": "In HSE06, eleven vertical levels in amorphous oxides were 0.9 eV from measured absorption, photoemission and detrapping energies (root mean square), which misses our bar of 0.6, though an absorption also has the attraction that these leave out. The error in a change was 1.2 eV, against 2.1 for predicting none. HSE06's thermodynamic levels in two silicate glasses failed against redox potentials in melts: under 80% of pairs were in order, and changes were worse than predicting none. A melt compensates each charge and these cells don't, and the errors follow the defect's charge, by about 1 eV for each unit.", "definitions": "A level is the Fermi level at which two relaxed charges are equal in energy, whatever barrier lies between them. A vertical level keeps the atoms of its first charge, and has no attraction between electron and hole. Each method's edges are its own highest filled and lowest empty levels of the same cell with nothing added. They can be tail states, and they and the film's own traps can lie on the miscoordinated atoms that a fast quench leaves. U is the level at which a charge gains an electron less that at which it loses one. It is given only at sites where every carrier is on or beside the defect, and the spin on the Sb changes in both steps with no bond between anions made or broken, so its mean needn't be the difference of the mean levels. A carrier counts as spread if under about half of it lies in a sphere of 15 atoms' volume. So small a cell can't hold a shallow, hydrogen-like state. A state with no unpaired electron is spin-restricted. Each method has its own state of each charge, which is the lowest that it found, except that one with a spread carrier has to be 0.7 eV lower to count, and one with a carrier trapped elsewhere 0.5 eV. Charges that weren't tried can be lower, as the film itself can trap further carriers. A bond is any contact within 0.45 Å of the covalent radii's sum that no third atom bridges at over 80°. Formation energies have the Fermi level at the method's own valence edge, and exchange atoms with rhombohedral Sb and Si. They leave out what the glass itself gained, where undoing the defect shows a gain. If the Sb held all the change, its formal valence would be the charge plus 4. An atom's spin or share is that in its Voronoi cell.", "charges_tried": ["+1", "0", "−1"], "site": "3 of 6", "place_angstrom": [5.02, 5.05, 10.07], "bonds_of_the_Si_that_was_there_in_r2scan": "O at 1.61, O at 1.62, O at 1.63, O at 1.64 Å", "the_host_cells_atoms_by_number_of_bonds_in_r2scan": {"Hf": {"5": 3, "6": 9, "7": 6}, "O": {"2": 35, "3": 35, "4": 2}, "Si": {"4": 18}}, "structure_before_relaxing_made_from_the_r2scan_host": {"lattice_angstrom": [[11.518, -0.113, 0.34], [-0.113, 11.461, 0.199], [0.34, 0.199, 11.289]], "positions_angstrom": {"Hf1": [7.66, 9.2, 2.18], "Hf2": [6.88, 6.23, 3.73], "Hf3": [9.66, 10.24, 7.6], "Hf4": [7.88, 3.55, 4.8], "Hf5": [10.28, 5.76, 9.98], "Hf6": [1.87, 8.16, 2.47], "Hf7": [10.61, 1.58, 5.61], "Hf8": [9.3, 8.92, 10.45], "Hf9": [7.27, 6.75, 11.38], "Hf10": [7.3, 0.22, 5.04], "Hf11": [2.53, 3.62, 5.85], "Hf12": [1.2, 1.51, 1.29], "Hf13": [2.42, 6.29, 8.42], "Hf14": [11.29, 7.45, 7.28], "Hf15": [5.84, 5.38, 6.86], "Hf16": [1.48, 0.86, 7.5], "Hf17": [9.59, 0.59, 2.69], "Hf18": [4.98, 1.98, 6.75], "O19": [6.54, 9.59, 6.0], "O20": [5.34, 0.03, 6.17], "O21": [5.98, 5.49, 8.83], "O22": [7.21, 1.67, 10.68], "O23": [5.86, 9.75, 2.57], "O24": [10.62, 7.07, 11.47], "O25": [10.53, 7.1, 2.91], "O26": [0.44, 6.56, 8.76], "O27": [6.72, 6.99, 5.91], "O28": [11.37, 9.42, 6.47], "O29": [9.76, 3.47, 5.84], "O30": [6.53, 2.09, 5.36], "O31": [7.47, 4.14, 2.76], "O32": [2.27, 10.68, 8.38], "O33": [4.5, 3.94, 6.6], "O34": [4.78, 9.69, 8.24], "O35": [9.92, 5.5, 7.9], "O36": [4.1, 11.14, 3.84], "O37": [10.92, 6.75, 5.5], "O38": [9.6, 9.0, 1.24], "O39": [0.94, 3.48, 1.36], "O40": [8.79, 10.44, 9.35], "O41": [4.07, 6.64, 6.83], "O42": [8.59, 7.06, 9.86], "O43": [3.47, 5.2, 9.66], "O44": [3.64, 10.18, 10.57], "O45": [4.86, 0.98, 9.79], "O46": [3.94, 9.11, 5.83], "O47": [4.98, 6.28, 3.23], "O48": [0.95, 9.36, 3.75], "O49": [2.9, 8.11, 9.14], "O50": [2.88, 7.24, 4.4], "O51": [5.47, 6.03, 11.29], "O52": [6.28, 4.71, 4.91], "O53": [9.72, 2.86, 8.24], "O54": [4.51, 0.02, 1.01], "O55": [0.67, 8.42, 0.95], "O56": [7.76, 8.18, 4.07], "O57": [0.88, 2.35, 5.79], "O58": [3.36, 9.27, 2.07], "O59": [7.47, 6.99, 1.95], "O60": [11.11, 0.34, 1.5], "O61": [1.78, 7.71, 6.72], "O62": [3.01, 4.6, 4.2], "O63": [3.63, 1.87, 4.95], "O64": [3.06, 2.02, 7.4], "O65": [8.87, 5.54, 4.36], "O66": [5.37, 3.51, 10.48], "O67": [1.83, 4.95, 7.04], "O68": [8.08, 4.77, 0.2], "O69": [8.18, 10.69, 3.71], "O70": [2.5, 6.3, 2.16], "O71": [0.56, 1.94, 8.87], "O72": [9.82, 1.42, 10.4], "O73": [8.67, 0.18, 6.36], "O74": [10.49, 8.63, 8.75], "O75": [10.81, 3.91, 10.33], "O76": [2.63, 1.03, 11.13], "O77": [8.84, 8.62, 6.59], "O78": [10.95, 2.26, 3.45], "O79": [10.83, 11.32, 4.65], "O80": [7.52, 8.84, 11.43], "O81": [8.19, 11.25, 1.25], "O82": [11.07, 0.33, 7.19], "O83": [8.67, 1.66, 4.22], "O84": [1.79, 11.28, 5.4], "O85": [9.98, 4.26, 1.9], "O86": [8.54, 2.22, 1.32], "O87": [6.26, 2.34, 8.23], "O88": [11.47, 4.84, 3.86], "O89": [7.74, 4.32, 6.9], "O90": [2.12, 1.01, 2.9], "Si91": [3.19, 7.68, 5.93], "Si92": [7.57, 8.34, 5.68], "Si93": [10.4, 6.05, 4.17], "Si94": [11.27, 3.71, 2.73], "Si95": [9.3, 4.13, 7.3], "Si96": [10.69, 7.78, 1.45], "Si97": [8.47, 3.89, 1.51], "Si98": [5.95, 2.17, 9.79], "Si99": [3.33, 9.64, 9.08], "Si100": [4.42, 10.41, 2.42], "Si101": [5.05, 9.92, 6.68], "Si102": [3.41, 5.94, 3.43], "Si103": [0.46, 10.37, 4.87], "Si104": [4.0, 0.22, 10.91], "Si105": [8.57, 1.3, 11.39], "Si106": [2.99, 0.63, 4.18], "Si107": [10.66, 2.5, 9.55], "Sb108": [5.02, 5.05, 10.07]}}, "gap_in_hse06_ev": 6.04, "gap_in_r2scan_ev": 4.88, "levels": [{"charges": "+1/0", "above_valence_edge_in_hse06_ev": 3.21, "below_conduction_edge_in_hse06_ev": 2.83, "above_valence_edge_in_r2scan_ev": 2.25}, {"charges": "0/−1", "above_valence_edge_in_hse06_ev": 1.55, "below_conduction_edge_in_hse06_ev": 4.49, "above_valence_edge_in_r2scan_ev": 0.81}, {"charges": "+1/−1", "above_valence_edge_in_hse06_ev": 2.38, "below_conduction_edge_in_hse06_ev": 3.66, "above_valence_edge_in_r2scan_ev": 1.53}], "vertical_levels": [{"from_charge": "+1", "to_charge": "0", "above_valence_edge_in_hse06_ev": 5.12, "below_conduction_edge_in_hse06_ev": 0.92}, {"from_charge": "0", "to_charge": "+1", "above_valence_edge_in_hse06_ev": 0.7, "below_conduction_edge_in_hse06_ev": 5.34}, {"from_charge": "0", "to_charge": "−1", "above_valence_edge_in_hse06_ev": 4.35, "below_conduction_edge_in_hse06_ev": 1.69}, {"from_charge": "−1", "to_charge": "0", "above_valence_edge_in_hse06_ev": 0.44, "below_conduction_edge_in_hse06_ev": 5.6}], "u_by_charge_in_hse06_ev": {"0": -1.65}, "states_in_hse06": [{"charge": "+1", "unpaired_electrons": 0, "lowest_of_the_charges_tried_at_fermi_levels": "below 2.38 eV", "formation_energy_in_r2scan_ev": 4.1, "correction_included_in_hse06_ev": 0.36, "bonds_of_the_added_Sb": "O at 1.83, O at 1.85, O at 1.86, O at 1.87 Å", "unpaired_electrons_tried_in_either_method": [0], "starts": {"HSE06": 1, "r²SCAN": 10}, "largest_force_ev_per_angstrom": 0.011, "relaxed_positions_of_atoms_that_moved_over_0.15_angstrom": {"Hf13": [2.28, 6.31, 8.33], "O43": [3.08, 5.08, 9.74], "O45": [4.91, 0.78, 9.76], "O51": [5.45, 6.12, 11.53], "O66": [5.31, 3.22, 10.73], "Si98": [5.96, 1.98, 9.82], "Sb108": [4.85, 4.96, 10.22]}}, {"charge": "0", "unpaired_electrons": 1, "carriers": "on or beside the defect", "formation_energy_in_r2scan_ev": 6.35, "bonds_of_the_added_Sb": "O at 1.92, O at 1.94, O at 1.96, O at 2.01 Å", "atoms_with_most_spin": [{"atom": "Sb108", "spin": 0.43}, {"atom": "O43", "spin": 0.25, "from_the_added_atom_angstrom": 2.0, "bonds": "Sb at 1.96, Hf at 2.01 Å"}, {"atom": "O66", "spin": 0.18, "from_the_added_atom_angstrom": 2.0, "bonds": "Si at 1.62, Sb at 2.01 Å"}], "other_minima": [{"uncorrected_energy_over_this_in_hse06_ev": 0.12, "unpaired_electrons": 1}, {"uncorrected_energy_over_this_in_hse06_ev": 0.2, "unpaired_electrons": 1}], "unpaired_electrons_tried_in_either_method": [1], "starts": {"HSE06": 3, "r²SCAN": 17}, "largest_force_ev_per_angstrom": 0.012, "relaxed_positions_of_atoms_that_moved_over_0.15_angstrom": {"Hf4": [7.84, 3.35, 4.4], "Hf6": [2.11, 8.26, 2.48], "Hf7": [10.53, 1.64, 5.88], "Hf9": [7.28, 6.94, 11.41], "Hf10": [7.24, 0.08, 4.76], "Hf15": [5.78, 5.29, 6.98], "Hf17": [9.76, 0.41, 2.84], "Hf18": [5.02, 1.89, 6.58], "O20": [5.33, -0.05, 5.9], "O21": [4.75, 5.41, 8.75], "O22": [7.31, 1.1, 10.38], "O23": [6.12, 10.28, 3.01], "O24": [10.71, 7.26, 11.39], "O27": [6.72, 6.88, 6.04], "O29": [9.25, 3.39, 5.94], "O30": [6.59, 1.97, 5.24], "O31": [7.25, 4.28, 2.6], "O33": [4.54, 3.83, 6.46], "O34": [4.74, 9.83, 8.18], "O36": [3.88, 11.15, 3.78], "O39": [0.72, 3.4, 1.51], "O41": [4.06, 6.6, 6.68], "O42": [8.58, 7.24, 9.86], "O43": [2.63, 5.26, 10.21], "O47": [4.92, 6.1, 3.45], "O48": [1.11, 9.51, 3.72], "O51": [5.5, 6.21, 11.27], "O52": [6.52, 4.59, 5.09], "O55": [0.74, 8.47, 1.08], "O56": [7.64, 8.11, 4.17], "O57": [0.81, 2.39, 5.95], "O58": [3.82, 9.11, 2.15], "O59": [7.3, 7.12, 2.04], "O62": [2.8, 4.6, 4.21], "O66": [5.93, 3.38, 10.34], "O67": [1.94, 4.86, 7.17], "O68": [8.16, 5.08, 0.19], "O69": [8.57, 10.38, 3.8], "O73": [8.73, 0.21, 6.08], "O78": [10.57, 2.31, 3.76], "O79": [10.92, 11.43, 4.76], "O80": [7.6, 9.0, 11.53], "O81": [8.32, 11.38, 1.38], "O83": [8.17, 1.47, 3.54], "O85": [9.74, 4.01, 1.98], "O86": [7.97, 2.48, 0.87], "O87": [6.3, 2.01, 8.06], "O89": [7.52, 4.48, 7.68], "O90": [1.95, 1.12, 2.96], "Si92": [7.55, 8.23, 5.79], "Si94": [11.04, 3.61, 2.85], "Si95": [9.06, 4.12, 7.45], "Si97": [8.26, 3.97, 1.35], "Si98": [6.13, 1.92, 9.65], "Si100": [4.59, 10.47, 2.51], "Sb108": [4.48, 4.75, 10.56]}}, {"charge": "−1", "unpaired_electrons": 0, "carriers": "on or beside the defect", "lowest_of_the_charges_tried_at_fermi_levels": "above 2.38 eV", "formation_energy_in_r2scan_ev": 7.16, "correction_included_in_hse06_ev": 0.02, "bonds_of_the_added_Sb": "O at 1.91, O at 1.97, O at 2.00 Å", "unpaired_electrons_tried_in_either_method": [0, 2], "starts": {"HSE06": 1, "r²SCAN": 23}, "largest_force_ev_per_angstrom": 0.024, "relaxed_positions_of_atoms_that_moved_over_0.15_angstrom": {"Hf1": [7.62, 9.5, 2.08], "Hf2": [6.7, 6.18, 3.95], "Hf3": [9.56, 10.17, 7.49], "Hf4": [7.65, 3.43, 5.08], "Hf5": [10.38, 6.19, 9.78], "Hf6": [2.18, 8.19, 2.49], "Hf7": [10.82, 1.71, 5.46], "Hf9": [7.07, 7.12, 11.65], "Hf10": [7.33, 0.07, 4.7], "Hf11": [2.74, 3.59, 6.12], "Hf12": [1.14, 1.69, 1.29], "Hf13": [2.63, 6.47, 8.45], "Hf14": [11.31, 7.41, 7.11], "Hf15": [5.86, 4.91, 7.64], "Hf16": [1.14, 1.12, 7.72], "Hf17": [9.83, 0.38, 2.75], "Hf18": [4.85, 1.4, 6.67], "O19": [6.11, 9.03, 7.39], "O20": [5.57, -0.4, 5.63], "O21": [4.42, 5.45, 9.01], "O22": [7.42, 1.29, 10.26], "O23": [6.04, 10.41, 2.98], "O24": [10.82, 7.46, 11.33], "O25": [10.29, 7.2, 2.77], "O26": [0.54, 6.68, 8.5], "O27": [6.93, 6.58, 7.65], "O30": [6.46, 1.88, 5.25], "O31": [7.14, 4.03, 3.19], "O32": [1.59, 10.84, 8.66], "O33": [4.67, 3.45, 6.79], "O34": [4.07, 10.76, 7.81], "O36": [3.66, 11.1, 3.64], "O37": [10.93, 6.73, 5.32], "O38": [9.63, 9.21, 1.24], "O39": [0.52, 3.57, 1.06], "O40": [9.16, 10.58, 9.36], "O41": [4.09, 6.5, 6.72], "O42": [8.52, 7.14, 10.19], "O43": [2.45, 6.15, 10.42], "O44": [3.66, 10.63, 10.34], "O45": [4.89, 1.65, 10.05], "O47": [4.94, 5.8, 3.09], "O48": [1.14, 9.28, 3.81], "O49": [3.03, 8.53, 8.75], "O50": [3.07, 7.2, 4.27], "O51": [5.25, 6.81, 11.24], "O52": [6.33, 4.91, 5.44], "O53": [9.78, 2.93, 8.48], "O54": [4.66, 0.0, 0.93], "O55": [0.76, 8.56, 1.19], "O56": [6.67, 7.71, 5.2], "O57": [0.92, 2.5, 5.92], "O58": [3.84, 9.1, 2.03], "O59": [7.12, 7.57, 2.31], "O60": [11.28, 0.24, 1.48], "O61": [1.78, 7.58, 6.5], "O62": [2.86, 4.56, 4.35], "O64": [2.95, 1.78, 7.44], "O65": [8.72, 5.69, 4.28], "O66": [6.38, 3.68, 9.27], "O67": [2.07, 4.79, 7.42], "O68": [7.41, 5.15, 0.87], "O69": [8.55, 10.35, 3.69], "O71": [0.48, 2.22, 9.21], "O72": [9.84, 2.01, 10.99], "O73": [8.38, -0.25, 6.23], "O74": [10.32, 8.36, 8.71], "O75": [10.69, 4.39, 10.4], "O76": [2.76, 1.28, 11.3], "O77": [8.62, 8.51, 6.79], "O80": [7.56, 9.2, 11.44], "O81": [8.22, 11.57, 1.43], "O82": [10.9, 0.47, 7.05], "O83": [8.73, 1.53, 4.13], "O85": [9.44, 3.82, 1.9], "O86": [7.35, 2.5, 1.11], "O87": [6.33, 1.38, 7.94], "O88": [11.16, 4.87, 3.55], "O89": [7.77, 3.97, 7.12], "O90": [1.97, 1.42, 3.01], "Si91": [3.26, 7.55, 5.85], "Si92": [7.13, 7.89, 6.76], "Si93": [10.24, 6.14, 4.02], "Si94": [10.91, 3.68, 2.51], "Si96": [10.75, 8.0, 1.45], "Si97": [7.83, 3.89, 1.74], "Si98": [6.31, 2.09, 9.38], "Si99": [3.01, 10.1, 8.94], "Si101": [4.91, 9.84, 6.74], "Si102": [3.38, 5.75, 3.44], "Si104": [4.12, 0.55, 10.9], "Si105": [8.38, 1.55, 11.49], "Si106": [2.82, 0.71, 4.15], "Si107": [10.62, 2.87, 9.87], "Sb108": [4.06, 5.27, 10.96]}}]}